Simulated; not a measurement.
{"formula": "CuInO2", "space_group": "P6_3/mmc", "property": "Seebeck coefficient against doping and temperature", "of": {"carriers": "electrons"}, "method": {"name": "Boltzmann equation at a constant relaxation time, on HSE06's bands with spin–orbit coupling, as our own script fitted them to its levels and r²SCAN's", "program": "The DFT code and BoltzTraP2 26.3.1", "known_error": "In our tests on 16 doped crystals with gaps under 1 eV in r²SCAN, it missed 66 measured coefficients by 20 μV/K in the median, and nine in ten by under 70. Our checks add no k-points between the lines that a note describes, so a value can occasionally be off by several times what they show, above all where many bands cross near an edge, as in a supercell."}, "notes": ["Each mass is that of one parabolic band with as many electrons and the same conductivity or Seebeck coefficient.", "The values without an axis are for grains of all orientations side by side.", "While one sign of carrier conducts, the coefficient depends on how the relaxation time changes with energy, and not on its length. The second set of values has scattering in proportion to the density of states, which in doped crystals missed measurements by more, nearly always falling short, and sometimes had the wrong sign.", "The highest power factor is sought among the dopings of 10¹⁷ to 10²¹ per cm³ that give the coefficient the carriers' own sign, and leave the Fermi level within 0.5 eV of the gap.", "Doping only moves the Fermi level in the static crystal's bands, which is crude at 10²¹ per cm³. Phonon drag and polarons are left out, and whether the crystal can be so doped or so heated isn't calculated.", "The remaining notes are on the crystal's structure and ground state.", "r²SCAN binds monovalent Cu in oxides too weakly against divalent Cu and the metal, by about 0.1 eV for each Cu atom in our test against measurement. So it makes Cu₂O unstable against CuO and Cu, though the real one is stable.", "r²SCAN puts Cu's and Ag's filled d levels too high, so such a compound's gap is typically 0.8 to 1.5 eV too narrow, and can close."], "values": {"net_doping_per_cm3": [1e+18, 1e+19, 1e+20, 1e+21], "seebeck_coefficient_microvolt_per_K": {"300 K": [-396, -205, -64, null], "600 K": [-485, -289, -117, null], "900 K": [-537, -341, -158, null]}, "seebeck_coefficient_with_scattering_by_density_of_states_microvolt_per_K": {"300 K": [-352, -166, -42, null], "600 K": [-439, -246, -83, null], "900 K": [-490, -294, -117, null]}, "seebeck_coefficient_by_axis_microvolt_per_K": {"a": {"300 K": [-396, -206, -64, null], "600 K": [-485, -289, -116, null], "900 K": [-537, -341, -158, null]}, "c": {"300 K": [null, null, -63, null], "600 K": [-484, -289, -117, null], "900 K": [-537, -341, -158, null]}}, "conductivity_over_relaxation_time_1e18_per_ohm_m_s": {"300 K": [0.06, 0.6, 5.9, null], "600 K": [0.059, 0.59, 5.8, null], "900 K": [0.058, 0.58, 5.7, null]}, "conductivity_over_relaxation_time_by_axis_1e18_per_ohm_m_s": {"a": {"300 K": [0.064, 0.64, 6.2, null], "600 K": [0.063, 0.63, 6.1, null], "900 K": [0.062, 0.62, 6.0, null]}, "c": {"300 K": [null, null, 5.1, null], "600 K": [0.052, 0.52, 5.1, null], "900 K": [0.051, 0.51, 5.0, null]}}, "undoped_seebeck_coefficient_microvolt_per_K": {"900 K": -618}, "undoped_seebeck_coefficient_with_scattering_by_density_of_states_microvolt_per_K": {"900 K": -912}, "undoped_seebeck_coefficient_by_axis_microvolt_per_K": {"a": {"900 K": -532}, "c": {"900 K": -863}}, "undoped_conductivity_over_relaxation_time_1e18_per_ohm_m_s": {"900 K": 0.00046}, "undoped_conductivity_over_relaxation_time_by_axis_1e18_per_ohm_m_s": {"a": {"900 K": 0.00051}, "c": {"900 K": 0.00036}}, "undoped_carriers_of_each_sign_per_cm3": {"900 K": 6600000000000000.0}, "fermi_level_above_the_conduction_band_bottom_eV": {"300 K": [-0.05, 0.02, 0.16, null], "600 K": [-0.16, -0.03, 0.15, null], "900 K": [-0.29, -0.11, 0.13, null]}, "conductivity_mass_in_electron_masses": {"300 K": [0.47, 0.47, 0.48, null], "600 K": [0.48, 0.48, 0.49, null], "900 K": [0.49, 0.49, 0.5, null]}, "seebeck_mass_in_electron_masses": {"300 K": [0.47, 0.47, 0.47, null], "600 K": [0.47, 0.47, 0.47, null], "900 K": [0.47, 0.47, 0.47, null]}, "highest_power_factor_over_relaxation_time_1e10_W_per_m_K2_s": {"300 K": 2.9, "600 K": 7.9, "900 K": 14}, "doping_at_that_power_factor_per_cm3": {"300 K": 3e+19, "600 K": 8e+19, "900 K": 1e+20}, "seebeck_coefficient_at_that_power_factor_microvolt_per_K": {"300 K": -136, "600 K": -134, "900 K": -134}, "gap_of_these_bands_eV": 1.68}, "structure": {"cell": {"a": 3.307, "c": 11.545}, "sites": [["Cu", "2c", "1/3", "2/3", 0.25], ["In", "2a", 0, 0, 0], ["O", "4f", "1/3", "2/3", 0.0916]], "relaxed_in": "r²SCAN", "starting_structure": "a calculated one from the Open Quantum Materials Database"}, "ground_state": {"method": "r²SCAN", "program": "dft", "energy_above_hull_meV_per_atom": 21, "magnetic_order": "none"}, "notes_on_the_results": {"notes": ["The bands are r²SCAN's, corrected by a fit to HSE06's own levels at 42 k-points. Near the edges the fit misses a point that is left out of it by about 5 meV, on average.", "The bands have a gap of 1.68 eV, against a gap of 0.67 eV in r²SCAN with spin–orbit coupling.", "Within 0.3 eV of their bottom, the conduction bands have minima at Γ (one valley).", "The sums count the calculated bands' states within 1.2 eV of the band edges, with BoltzTraP2's limit on the Fermi function's argument (fd._FD_XMAX) set to 60. For the second set, our script finds the mean squared velocity at each energy in bins of 0.005 meV, on up to eight randomly shifted k-meshes.", "BoltzTraP2 interpolated the bands from 210 k-points that symmetry leaves distinct, and misses further points near the edges by about 1 meV. The crystal's lattice planes lie up to 11.5 Å apart, so each k-point near a band edge was put on a line of 16 across the zone, at right angles to those planes. As a check, the sums were repeated with lines of half as many, and with a Fourier series that is smoother from one line to the next, each time with other random shifts. That changes the given tables of Seebeck coefficients and conductivities by 5% or less, with a coefficient's size taken as at least 86 μV/K and at most 500. Any that it changes by over 5%, or doesn't give, is null, as is an axis's coefficient wherever its conductivity is. So is any mass or power factor that rests on one, or itself changes by over 10%, or whose best doping isn't settled.", "The undoped values hang on the gap, and the coefficient above all on the assumption that electrons and holes have the same relaxation time. At 900 K they hold only for a perfect crystal, since a real one's defects can outnumber so few carriers. At 300 and 600 K so few carriers cross the gap that they aren't given.", "A Seebeck coefficient is also null where the Fermi level would lie over 0.5 eV beyond the gap, which wasn't calculated."]}, "run_times": {"this_property": ["r²SCAN+SOC single point with band energies, 2 runs (8 atoms, 243 k-points): 9 s (bands at 48 k-points) and 22 s (bands at 117 k-points) on 16 vCPUs (Intel Xeon).", "r²SCAN+SOC single point with band energies, 2 runs (8 atoms, 243 k-points): 20 s (bands at 7 k-points) and 21 s (bands at 10 k-points) on 4 vCPUs (Intel Xeon).", "Gaussian-process model of a hybrid's correction to the bands, 3 runs: 1 to 2 s each on 4 vCPUs (AMD EPYC), summing to 5 s.", "HSE06+SOC single point with band energies, 2 runs (8 atoms, 50 k-points, light settings): 89 s (bands at 18 k-points) and 90 s (bands at 14 k-points) on 16 vCPUs (Intel Xeon).", "r²SCAN+SOC single point with band energies (8 atoms, 243 k-points, bands at 110 k-points): 50 s on 16 vCPUs (Intel Xeon).", "BoltzTraP2, band interpolation and Boltzmann transport, 3 runs (8 atoms, 6 bands): from 12 s (122 irreducible k-points) to 15 s (210 irreducible k-points) on 4 vCPUs (AMD EPYC), summing to 41 s.", "BoltzTraP2, band interpolation and search for valleys (8 atoms, 6 bands, 106 irreducible k-points): 4 s on 4 vCPUs (AMD EPYC).", "Together these used 75 vCPU-minutes."]}}